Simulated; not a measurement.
{"series": "Ru(C2H5)* → Ru(C2H4)* + H*, on the clean faces of conductors", "what_changes": "the face", "about": "These values are gathered from the members' own records, and the series may have further members that aren't given here. A pair of members is compared in the methods that have both. The methods disagree on it if two put it in opposite orders, each by more than any stated margin, and it's otherwise too close to tell if one is within that margin. Signs are counted likewise. A percentage is null where the mean size is within the margin. Agreement between methods doesn't show that they're right.", "quantities": [{"quantity": "the reaction's energy, in eV", "methods_and_checks": ["Plane-wave PAW DFT. rev-vdW-DF2 made the structures and vibrations, from starts that learned potentials proposed, and r²SCAN+rVV10, optB88-vdW and RPBE are single points on those structures. optB88-vdW is close kin to rev-vdW-DF2, so their agreement shows little, and RPBE has no dispersion, so it binds large fragments too weakly. A star marks what is adsorbed. Each fragment is alone in its cell on a clean face, where a film that grows is crowded and rough. Energies are electronic, with no zero-point energy unless they say so. Against 9 binding energies of H, O and small molecules on Ru, Rh and Ir, derived from measurements, the mean absolute error was 0.33 eV (29% of the mean size) in rev-vdW-DF2, 0.49 (43%) in r²SCAN+rVV10, 0.33 (29%) in optB88-vdW and 0.29 (25%) in RPBE. In rev-vdW-DF2, all of them were too strong. RPBE's error is mostly that of NH₃ and two alkanes, which it binds too weakly or not at all. In rev-vdW-DF2, 7 differences between them of over 0.2 eV (0.61 on average) were 25% off, and 100% had the right sign. So rev-vdW-DF2 missed our pass mark (0.2 eV and 25%, with differences under 50% off and 85% right in sign). Trends between faces are barely tested. No measured case had a halogen, a precursor or a large ligand, or was on Mo or a compound. In all 26 whole reactions that were checked against tabulated enthalpies (of metal halides, carbonyls and RuO₄), all four methods put the way from the gaseous precursor to the film too far uphill, by a mean 1.6 to 1.9 eV a molecule (47% to 57% of the mean size). Their spread doesn't show this error, and how it's shared among the steps is unknown."], "members": [{"member": "Ru(0001)", "rev-vdW-DF2": -0.35, "r²SCAN+rVV10": -0.48, "optB88-vdW": -0.19, "RPBE": 0.18}, {"member": "Ru(10-11)", "rev-vdW-DF2": -0.32, "r²SCAN+rVV10": -0.42, "optB88-vdW": -0.24, "RPBE": -0.1}, {"member": "Ru(10-15)", "rev-vdW-DF2": -0.39, "r²SCAN+rVV10": -0.44, "optB88-vdW": -0.39, "RPBE": -0.37}], "agreement": {"margin": 0.05, "all methods but RPBE": {"on_each_member's_sign": {"agree": 3, "disagree": 0}, "on_each_pair's_order": {"agree": 0, "disagree": 0, "too_close_to_tell": 3}}, "all methods": {"on_each_member's_sign": {"agree": 2, "disagree": 1}, "on_each_pair's_order": {"agree": 0, "disagree": 1, "too_close_to_tell": 2}}, "r²SCAN+rVV10 against rev-vdW-DF2": {"on_each_member's_sign": {"agree": 3, "disagree": 0}, "on_each_pair's_order": {"agree": 0, "disagree": 0, "too_close_to_tell": 3}, "mean_difference": -0.0933, "mean_absolute_difference_as_percent_of_the_mean_size": 26.4, "mean_absolute_difference_in_changes_between_members_as_percent_of_their_mean_size": null}, "optB88-vdW against rev-vdW-DF2": {"on_each_member's_sign": {"agree": 3, "disagree": 0}, "on_each_pair's_order": {"agree": 1, "disagree": 0, "too_close_to_tell": 2}, "mean_difference": 0.08, "mean_absolute_difference_as_percent_of_the_mean_size": 22.6, "mean_absolute_difference_in_changes_between_members_as_percent_of_their_mean_size": null}, "RPBE against rev-vdW-DF2": {"on_each_member's_sign": {"agree": 2, "disagree": 1}, "on_each_pair's_order": {"agree": 1, "disagree": 0, "too_close_to_tell": 2}, "mean_difference": 0.257, "mean_absolute_difference_as_percent_of_the_mean_size": 72.6, "mean_absolute_difference_in_changes_between_members_as_percent_of_their_mean_size": null}}}, {"quantity": "the barrier, as the rise from the reactants to the highest of them, the top and the products, in eV", "methods_and_checks": ["Plane-wave PAW DFT. rev-vdW-DF2 made the structures and vibrations, from starts that learned potentials proposed, and r²SCAN+rVV10, optB88-vdW and RPBE are single points on those structures. optB88-vdW is close kin to rev-vdW-DF2, so their agreement shows little, and RPBE has no dispersion, so it binds large fragments too weakly. A star marks what is adsorbed. Each fragment is alone in its cell on a clean face, where a film that grows is crowded and rough. Energies are electronic, with no zero-point energy unless they say so. Against 15 barriers of small molecules on Ru, Rh, Ir and NiAl, derived from measurements (three are those of functionals that match molecular beams, one of them RPBE), the mean absolute error was 0.41 eV (46% of the mean size) in rev-vdW-DF2, 0.50 (55%) in r²SCAN+rVV10, 0.35 (39%) in optB88-vdW and 0.16 (18%) in RPBE. On average rev-vdW-DF2 put the 7 from the gas 0.56 eV (77%) too low, the 5 splittings on the surface 0.29 eV (31%) too low and the 3 recombinations 0.28 eV (22%) too high. In rev-vdW-DF2, 29 differences between them of over 0.2 eV (0.87 on average) were 58% off, and 86% had the right sign. So rev-vdW-DF2 missed our pass mark (0.2 eV and 25%, with differences under 50% off and 85% right in sign). RPBE met it. Trends between faces are barely tested. No measured case had a halogen, a precursor or a large ligand, or was on Mo or a silicide. In all 26 whole reactions that were checked against tabulated enthalpies (of metal halides, carbonyls and RuO₄), all four methods put the way from the gaseous precursor to the film too far uphill, by a mean 1.6 to 1.9 eV a molecule (47% to 57% of the mean size). Their spread doesn't show this error, and how it's shared among the steps is unknown."], "members": [{"member": "Ru(0001)", "rev-vdW-DF2": 0.15, "r²SCAN+rVV10": 0.15, "optB88-vdW": 0.18, "RPBE": 0.19}, {"member": "Ru(10-11)", "rev-vdW-DF2": 0.28, "r²SCAN+rVV10": 0.25, "optB88-vdW": 0.37, "RPBE": 0.43}, {"member": "Ru(10-15)", "rev-vdW-DF2": 0.23, "r²SCAN+rVV10": 0.28, "optB88-vdW": 0.19, "RPBE": 0.11}], "agreement": {"margin": 0.05, "all methods but RPBE": {"on_each_member's_sign": {"agree": 3, "disagree": 0}, "on_each_pair's_order": {"agree": 1, "disagree": 0, "too_close_to_tell": 2}}, "all methods": {"on_each_member's_sign": {"agree": 3, "disagree": 0}, "on_each_pair's_order": {"agree": 1, "disagree": 1, "too_close_to_tell": 1}}, "r²SCAN+rVV10 against rev-vdW-DF2": {"on_each_member's_sign": {"agree": 3, "disagree": 0}, "on_each_pair's_order": {"agree": 2, "disagree": 0, "too_close_to_tell": 1}, "mean_difference": 0.00667, "mean_absolute_difference_as_percent_of_the_mean_size": 12.1, "mean_absolute_difference_in_changes_between_members_as_percent_of_their_mean_size": 61.5}, "optB88-vdW against rev-vdW-DF2": {"on_each_member's_sign": {"agree": 3, "disagree": 0}, "on_each_pair's_order": {"agree": 1, "disagree": 0, "too_close_to_tell": 2}, "mean_difference": 0.0267, "mean_absolute_difference_as_percent_of_the_mean_size": 24.2, "mean_absolute_difference_in_changes_between_members_as_percent_of_their_mean_size": 100.0}, "RPBE against rev-vdW-DF2": {"on_each_member's_sign": {"agree": 3, "disagree": 0}, "on_each_pair's_order": {"agree": 1, "disagree": 1, "too_close_to_tell": 1}, "mean_difference": 0.0233, "mean_absolute_difference_as_percent_of_the_mean_size": 47.0, "mean_absolute_difference_in_changes_between_members_as_percent_of_their_mean_size": 207.7}}}]}